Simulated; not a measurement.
{"formula": "Ni14GaP", "space_group": "P4/mmm", "property": "electric field gradients and quadrupole couplings", "method": {"name": "r²SCAN", "program": "our DFT code", "known_error": "In our tests on 74 crystals, none a known magnet or with a U, 83 quadrupole couplings lay typically 10% from the measured ones, but small ones can be far off, and in four salts with nearly degenerate d orbitals Fe's Mössbauer splittings were mostly 1.6 to 3 times too large."}, "notes": ["The gradients are for atoms at rest. Vzz is the tensor's principal value of largest size. A coupling is the size of eQVzz/h, for the isotope's tabulated quadrupole moment Q (Stone, IAEA, INDC(NDS)-0833, 2021). A site's number counts its element's sites in the structure's order.", "The gradient at Ni2, Ni3, Ni4 and Ni5 is less sure than the known error says. In our repeats of gradients over 0.3 × 10²¹ V/m² that passed our other checks, our DFT code's and VASP's sizes differed by over a quarter at 17 of 48 sites of Ni and 12 of 44 of Ir, against 4% of all others.", "The gradients are those of the magnetic state, whose order, uneven filling of the orbitals or slight distortion can give a site a gradient or an asymmetry that the structure's symmetry forbids. Where it makes a site's atoms differ, the largest is given. An NQR line leaves out the hyperfine field of that order, which would split it.", "The remaining notes are on the crystal's structure and ground state.", "r²SCAN can give a metal moments that are too large, or that the real one lacks, and can choose the wrong order."], "caution": "Some of these results are doubtful; see the notes after them.", "structure": {"cell": {"a": 4.958, "c": 6.914}, "sites": [["Ni", "1a", 0, 0, 0], ["Ni", "1c", 0.5, 0.5, 0], ["Ni", "2e", 0, 0.5, 0.5], ["Ni", "2f", 0, 0.5, 0], ["Ni", "8r", 0.2536, 0.2536, 0.2497], ["Ga", "1b", 0, 0, 0.5], ["P", "1d", 0.5, 0.5, 0.5]], "relaxed_in": "r²SCAN", "starting_structure": "a calculated one from the Alexandria database"}, "values": {"sites": {"Ni1": {"Vzz_1e21_V_per_m2": null}, "Ni2": {"Vzz_1e21_V_per_m2": 1.69, "asymmetry": 0.0, "isotope": "61Ni", "quadrupole_coupling_size_MHz": 6.61, "highest_NQR_line_MHz": 3.3}, "Ni3": {"Vzz_1e21_V_per_m2": -2.85, "asymmetry": 0.77, "isotope": "61Ni", "quadrupole_coupling_size_MHz": 11.2, "highest_NQR_line_MHz": 6.11}, "Ni4": {"Vzz_1e21_V_per_m2": 1.01, "asymmetry": 0.42, "isotope": "61Ni", "quadrupole_coupling_size_MHz": 3.95, "highest_NQR_line_MHz": 2.04}, "Ni5": {"Vzz_1e21_V_per_m2": 1.4, "asymmetry": 0.47, "isotope": "61Ni", "quadrupole_coupling_size_MHz": 5.5, "highest_NQR_line_MHz": 2.85}, "Ga": {"Vzz_1e21_V_per_m2": 0.05, "asymmetry": 0.0, "Vzz_axis": "along c", "isotope": "69Ga", "quadrupole_coupling_size_MHz": 0.212, "highest_NQR_line_MHz": 0.106}, "P": {"Vzz_1e21_V_per_m2": -0.11, "asymmetry": 0.0}}}, "ground_state": {"method": "r²SCAN", "program": "our DFT code", "energy_above_hull_meV_per_atom": 87, "magnetic_order": "ferromagnetic"}, "notes_on_the_results": {"notes": ["In 10²¹ V/m², Vzz comes out as −0.03 (asymmetry 0.00) at Ni1. That isn't given as a value, since it changes much with the k-points.", "At Ga, a coarser mesh of k-points changes the gradient by 49%.", "By Löwdin's projections, Ga's p orbital along the axis of Vzz holds 0.96 electrons, and the two across it 0.92 each on average. These counts move charge from anions to cations, so they compare only between sites with like neighbours, and to about 0.03 electron. In our tests an imbalance of under 0.2 electron followed the gradient poorly.", "At Ni2, Ni3, Ni4, Ni5 and P, a coarser mesh of k-points may change the gradient by up to a quarter, or by 0.04 × 10²¹ V/m² where it is small."]}, "run_times": {"this_property": ["Our DFT code, r²SCAN single point with electric field gradients, 2 runs (16 atoms, spin-polarised): 47 s (490 k-points) and 2.0 min (1,134 k-points) on 16 vCPUs (Intel Xeon).", "Our DFT code, r²SCAN single point (16 atoms, 1,280 k-points, spin-polarised): 3.2 min on 16 vCPUs (Intel Xeon).", "Together these used 97 vCPU-minutes."]}}